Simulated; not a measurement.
{"formula": "CdIn4As4Se", "space_group": "R3m", "property": "point defect", "of": {"defect": "C on As's site", "site": ["As", "3a", 0, 0, 0.2484]}, "method": {"name": "DD-RSH-CAM supercell at one k-point, with the atoms held where r²SCAN+rVV10 left them after a search in PBEsol, and corrected for its size", "program": "VASP 6.6.1, with our DFT code for the band gap and the permittivities, and pydefect 0.10.1 for the correction", "known_error": "Four deep acceptors' levels were 0.4 to 1.2 eV deeper than measured."}, "notes": ["Those differ slightly, which adds to the error of any difference between the runs, and can by itself fail a check.", "Only the nearest neighbours are listed, so longer bonds may be left out.", "A shallow level's depth isn't the hybrid's own, since the model takes its mass and permittivity from the study in r²SCAN."], "caution": "Some of these results are doubtful; see the notes after them.", "structure": {"cell": {"a": 4.299, "c": 52.852}, "sites": [["Cd", "3a", 0, 0, 0], ["In", "3a", 0, 0, 0.1983], ["In", "3a", 0, 0, 0.3986], ["In", "3a", 0, 0, 0.5978], ["In", "3a", 0, 0, 0.7984], ["As", "3a", 0, 0, 0.049], ["As", "3a", 0, 0, 0.2484], ["As", "3a", 0, 0, 0.4488], ["As", "3a", 0, 0, 0.8486], ["Se", "3a", 0, 0, 0.6474]], "relaxed_in": "r²SCAN+rVV10", "starting_structure": "a calculated one, made by putting other elements into a structure from the Materials Project or the Crystallography Open Database and relaxing it with the learned potential PET-OMat"}, "values": {"host_band_gap_eV": 0.53, "stable_charges": [0, -1], "transition_levels": [{"charges": "0/-1", "above_valence_band_eV": 0.04, "below_conduction_band_eV": 0.49, "kind": "shallow acceptor"}]}, "ground_state": {"method": "r²SCAN+rVV10", "program": "our DFT code", "energy_above_hull_meV_per_atom": 8, "magnetic_order": "none"}, "notes_on_the_results": {"notes": ["Charges from +1 to −1 were calculated, in a supercell of 70 atoms whose images lie 11.4 Å apart. There, at one mean-value k-point, away from Γ, VASP relaxed ten defect structures with PBEsol, and then, with r²SCAN+rVV10, the best at each charge that the defect held. A relaxation stops, often at its first step in the second functional, once it is predicted to gain under 4 meV more in the first or 8 meV in the second, and that gain is counted. One that runs out of steps may have up to 50 meV left. The size correction (after Kumagai and Oba) uses a static permittivity of 12.9 to 13.0 by axis, from our DFT code's perturbation theory with r²SCAN. That functional gives this crystal a direct gap of only 0.16 eV, so the permittivity is a rough one, from a coarse k-mesh that avoids the points of high symmetry. Of three sites it is on the one that is lowest at a charge of −1, by 0.34 and 0.58 eV in PBEsol. Its other charges were started only there, and on another site its levels may differ. Of the four sites that As has, only three were calculated.", "VASP then ran DD-RSH-CAM on two of the defect's structures and on the perfect cell, with the atoms held. Those are the states that were stable in r²SCAN or might become so, and the hybrid hasn't tested any other charge. The valence-band top is the perfect cell's highest level, moved by r²SCAN's step from its k-point to the true top, and the gap of 0.5 eV is DD-RSH-CAM's by our DFT code. DD-RSH-CAM's share of exact exchange falls from 100% at short range to 8% at long range, which is the inverse of the crystal's electronic permittivity, and is half way between at 0.4 Å.", "As the Fermi level rises through the gap, the defect's charge goes from 0 to −1. (0/−1) is shallow: no deeper state of its hole was found, and a hydrogen-like model with a calculated band mass of 0.5 free-electron masses binds it by roughly 0.041 eV. No positive state was found to be stable in the gap.", "Counting from the valence-band top, the study from r²SCAN+rVV10's energies, in HSE06's gap of 0.4 eV, has (0/−1) shallow, about 0.041 eV from the valence-band top by a hydrogen-like model.", "At a charge of −1, it has 4 In at 2.22 to 2.25 Å, where As had 4 In at 2.62 to 2.65 Å.", "In DD-RSH-CAM some of the charge is in a band at a charge of 0, so that state is left out.", "These further numbers aren't settled. A state at a charge of 0 isn't counted, since some of the charge is in a band. If it is counted, then by DD-RSH-CAM's own states, at 0 and −1, (0/−1) lies 0.04 eV above the valence-band top. The energy of so spread a hole depends on the cell. At its one k-point, the perfect crystal's highest filled level lies 0.19 eV below the valence-band top, and the hole gains up to 0.12 eV by exchange with itself.", "The remaining notes are on the crystal's structure and ground state.", "In r²SCAN+rVV10, a gap as narrow as this crystal's is often half the real one, or less."]}, "run_times": {"this_property": ["Our DFT code, r²SCAN DFPT permittivity and Born charges with their ground state (10 atoms, 169 k-points, 800-point k-mesh for the density and further k-points of its own for the field's response): 3.1 min on 16 vCPUs (AMD EPYC).", "Our DFT code, RPA@r²SCAN dielectric matrix at one q-point with its ground state (10 atoms, 4 k-points, 1,176 empty bands, 150 eV screening cutoff): 16 s on 16 vCPUs (AMD EPYC).", "Our DFT code, DD-RSH-CAM single point (10 atoms, 64 k-points): 58 s on 16 vCPUs (AMD EPYC).", "Our DFT code, DD-RSH-CAM's screened stand-in single point with band energies (10 atoms, 64 k-points, bands at 3 k-points): 85 s on 16 vCPUs (AMD EPYC).", "Our DFT code, r²SCAN single point, 2 runs (10 atoms): 9 s (49 k-points) and 22 s (169 k-points) on 4 vCPUs (AMD EPYC).", "Our DFT code, r²SCAN single point with band energies, 3 runs (10 atoms, 100 k-points): from 14 s (bands at 8 k-points) to 24 s (bands at 55 k-points) on 4 vCPUs (AMD EPYC), summing to 55 s.", "Our DFT code, HSE06 single point (10 atoms, 64 k-points): 96 s on 16 vCPUs (Intel Xeon).", "Our DFT code, HSE06 single point with band energies (10 atoms, 64 k-points, bands at 3 k-points): 1.9 min on 16 vCPUs (Intel Xeon 6975P-C).", "Our DFT code, r²SCAN single point with band energies (10 atoms, 100 k-points, bands at 4 k-points): 31 s on 4 vCPUs (Intel Xeon Platinum 8124M).", "Our DFT code, r²SCAN DFPT permittivity and Born charges with their ground state (10 atoms, 25 k-points): 6.9 min on 4 vCPUs (AMD EPYC).", "Our DFT code, r²SCAN DFPT Γ-point phonons with their ground state (10 atoms, 25 k-points): 43 min on 4 vCPUs (Intel Xeon Platinum 8488C).", "pydefect, finite-size charge corrections, 10 runs: 2 to 3 s each on 4 vCPUs (AMD EPYC), summing to 23 s.", "Its runs, timed or not, include those on the perfect crystal, and the semilocal search for the defect's structures."]}}